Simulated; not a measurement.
{"formula": "Ba3AlP3", "space_group": "Pnma", "property": "band gap under pressure", "method": {"name": "r²SCAN+rVV10, from cells of slightly less and more volume with the shape and atoms relaxed, at 0 K", "program": "dft", "known_error": "In our tests of r²SCAN on nine mostly stiff crystals without moments, the gap's dE/d ln V was on average 1.0 eV from the measured one and its dE/dP 7 meV per GPa, though a soft crystal's error per GPa can be many times that."}, "caution": "The crystal's structure or ground state is in some doubt; see the notes after the results.", "values": {"gap_slope_with_pressure_meV_per_GPa": -65.0, "gap_slope_with_log_volume_eV": 2.45, "least_direct_gap_slope_with_log_volume_eV": 2.18, "hydrostatic_bulk_modulus_GPa": 37.7}, "structure": {"cell": {"a": 13.628, "b": 4.409, "c": 13.87}, "sites": [["Ba", "4c", 0.0864, 0.25, 0.1055], ["Ba", "4c", 0.2756, 0.25, 0.3038], ["Ba", "4c", 0.3692, 0.25, 0.9977], ["Al", "4c", 0.0582, 0.25, 0.7069], ["P", "4c", 0.0296, 0.25, 0.3411], ["P", "4c", 0.0813, 0.25, 0.8773], ["P", "4c", 0.2199, 0.25, 0.6318]], "relaxed_in": "r²SCAN+rVV10", "starting_structure": "a guess, made by putting other elements into a known structure and scaling its cell"}, "ground_state": {"method": "r²SCAN+rVV10", "program": "dft", "energy_above_hull_meV_per_atom": 39, "band_gap_eV": 0.76, "magnetic_order": "none"}, "notes_on_the_results": {"notes": ["With 2% less and more volume (steps of 0.02 in ln V), and the shape and atoms relaxed, the pressure changes by +0.79 and −0.72 GPa, which is a bulk modulus of 37.7 GPa. Each 1% of volume changes a by 0.36%, b by 0.27% and c by 0.37%.", "The r²SCAN+rVV10 gap changes by −50 meV when squeezed and by +49 meV when stretched, so dE/d ln V is 2.45 eV and dE/dP is −65.0 meV per GPa.", "The least direct gap changes by −44 meV when squeezed and by +43 meV when stretched, so its dE/d ln V is 2.18 eV and its dE/dP is −57.9 meV per GPa.", "The remaining notes are on the crystal's structure and ground state.", "The crystal's relaxation moved far from the starting structure.", "The crystal lies 39 meV per atom above another structure of this formula, a measured one (COD 1540504) in space group Cmce.", "At its size, the gap in r²SCAN+rVV10 is typically 20 to 40% too narrow, by our tests, and can be under half the real one."]}, "run_times": {"this_property": ["r²SCAN+rVV10 relaxation in a fixed cell, 6 runs (28 atoms, 48 k-points): from 30 s (3 steps) to 67 s (5 steps) on 16 vCPUs (Intel Xeon), summing to 4.3 min.", "r²SCAN+rVV10 single point with band energies, 3 runs (28 atoms, 32 k-points, bands at 16 k-points): 15 to 25 s each on 16 vCPUs (Intel Xeon), summing to 58 s.", "Together these used 85 vCPU-minutes."]}}